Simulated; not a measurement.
{"subject": "A step of wet etching: the Si–N bond of Si(NH₂)₂–NH in the ring Si(NH₂)₂NH(SiH₂NH)₃, attacked in water by HF₂⁻, with 3 further water molecules", "context": "The cluster is a free molecule that stands for one site of silicon nitride, with no lattice to hold it. The etchant is met in buffered and dilute HF. Clusters and etchants are crossed systematically, so this needn't be a workable etch, and one step's rate isn't a film's etch rate.", "cluster_smiles": "N[Si:1]1(N)N[SiH2]N[SiH2]N[SiH2][NH:2]1", "etchant_smiles": "[F-:3].F", "numbered_atoms": "1 is the centre, 2 leaves it, and 3 or an atom like it attacks. Protons on N, O, S and halogens are free to move, so the names are of the starting forms.", "total_charge": -1, "method": {"search": "A learned potential (OrbMol-v2), with a correction for the solvent that we fitted to DFT, searched at random for the complexes, intermediates and saddles, with protons passing directly or by way of the other molecules. It kept only paths on which the named etchant breaks the named bond, though a water may bind the centre too, and which leave the cluster's other bonds whole. So an attack by another of the molecules, on another bond or on a capping group may be faster. Most of that search ran on a quicker network that we taught to copy the potential, which then refined the lowest. All structures are closed shells, so no path by way of radicals, or of the solid's own electrons and holes, was searched.", "structures_and_vibrations": "B3LYP-D4 in PySCF, in a C-PCM continuum of water with SMD's radii (but at least 2 Å for metals), then converged the lowest candidates, followed each saddle downhill to both its ends by relaxations in short steps, and gave the vibrations, by differences of its forces. Its basis is def2-SVP on H to F, and def2-TZVP on heavier atoms without the main groups' f functions, with diffuse functions on N, chalcogens and halogens. Every structure, vibration and energy here is from DFT or beyond. ", "energies": "Final energies are single points by PySCF, in the def2-TZVPD basis with density fitting, in SMD's continuum of water at 25 °C, with SMD18's radii for Br and I and at least 2 Å for each metal. Elements past Kr have def2's scalar-relativistic core potentials, and there is no other relativity, no spin–orbit coupling and no counterpoise correction. The second continuum is C-PCM, with 1.2 times the van der Waals radii (1.32 Å for H, and at least 2.4 Å for metals) and no surface tensions. The values in a vacuum are on the same structures. There most ions with two or more negative charges don't bind their last electrons, which only the basis holds in. CCSD(T) is a composite estimate of its basis limit in a vacuum, with ωB97M-V's solvation energy added: Hartree–Fock in quadruple zeta, MP2's correlation extrapolated from triple and quadruple zeta (both by PySCF), and Psi4's DLPNO-CCSD(T) less its local MP2 in triple zeta, with its normal cut-offs, but for a tight one on pairs and looser ones on triples. The bases are jun-cc-pV(n+d)Z for H, B to F and Al to Cl, cc-pwCVnZ for the d block, and aug-cc-pwCVnZ less its highest diffuse shell for the heavier p block, with core potentials from Cu on. The d block's outer cores and the heavier p block's d shells are correlated, and other cores are frozen. On 14 small reactions of ours, the local approximation was 0.014 eV (0.6% of their mean size) from canonical CCSD(T) on average, and at most 0.04 eV (3%), and bound every complex a little too weakly.", "charges_and_bond_orders": "Charges, Wiberg's bond orders (both in intrinsic atomic orbitals) and frontier levels are ωB97M-V's in SMD. Atoms are numbered by their lines in that point's own structure, and angles are in degrees.", "free_energies": "A free energy adds to each method's energy the zero-point and thermal terms of a rigid rotor and harmonic oscillator, with Grimme's free-rotor entropy for soft modes, at 1 mol/L. Each state is the lowest arrangement that was found for it, with no symmetry number or entropy of conformers, so values are for one bond. Changes of conformer and of hydrogen bonds, the moves of protons away from an intermediate's centre or within the reactants' and products' complexes, and a metal's uptake of water are all taken to be fast.", "barriers_and_rates": "The barrier is the largest rise in free energy along the path, from the separate reactants, their complex, or any intermediate that is reached before that rise's top. B3LYP-D4, with estimated thermal terms, judges which minima off the path are so reached. But where such a minimum seemed deep enough to raise the barrier, and its way in lay within about 30 kJ/mol of that top, ωB97M-V at 25 °C settles it for all methods. Every method's barrier is along the path that is lowest by ωB97M-V, which needn't be its own lowest. Rates are Eyring's, with no tunnelling or recrossing. The continuum is that of pure water at 25 °C at every temperature, which is a rough stand-in for a hot or concentrated bath, and its own entropy is counted in the energy. Bringing molecules together costs a gas's entropy here, so a barrier from the separate reactants probably grows too fast with temperature, by roughly 15 kJ/mol in 100 K, and these rates give no reliable activation energy."}, "known_errors": "These calculations missed their check against measurements, in every method. On 31 measured rates of molecules in water, ωB97M-V's barriers are 13 kJ/mol (17%) off on average, which is over a hundredfold in rate. It orders 49 of 53 clearly different pairs of molecules' rates rightly, but its differences are about as far off as the measured ones are large. Against 19 etch rates of Si, Ge and their compounds, each taken as one site's barrier, it's 27 kJ/mol (30%) off, and orders only 16 of 21 clear pairs rightly, so it doesn't predict selectivities. Its 22 activation energies are 30 kJ/mol (51%) too low on average. No molecule tested an oxidation, fluoride's attack on Si, or any bond of Si or Ge but Si–O, and nothing tested HfO₂, ZrO₂, a low-k film or any III–V compound but AlN. For Si–N bonds, ωB97M-V's barriers are 38 kJ/mol (40%) too low on average against six etch rates of silicon nitride, and they wrongly make it faster than silica in dilute HF. In our own tests, three new searches in place of the one, with an earlier and less thorough way of following them up, moved 102 barriers by 4 kJ/mol (6%) on average, 13 of them by over 10, and by at most 26. Converging and vibrating the structures again in a triple-zeta basis on every atom moved 21 smaller cases' barriers by 1.2 kJ/mol (1.4%) on average, and by at most 4. The forces leave out the grid's response. Adding it, on a finer grid, moved 34 structures' free energies by 0.3 kJ/mol on average (0.4% of a typical barrier), and by at most 3.", "separate_reactants": {"about": "The zero of every level is the cluster alone at 1 mol/L, and the etchant together with its waters at 1 mol/L, each in the continuum. The etchant's waters are arranged as in a further search, for forms with fewer hydrogen bonds, whose softer vibrations lower the free energy. ", "cluster": {"centre": "Si2", "centre's_charge": 1.73, "centre's_neighbours": [{"atoms": "Si2–N10", "group": "NH(Si), which leaves", "length_ang": 1.729, "bond_order": 0.75, "charge": -1.2, "hydrogen_bonds_accepted": 0}, {"atoms": "Si2–N1", "group": "NH₂", "length_ang": 1.718, "bond_order": 0.79, "charge": -1.05, "hydrogen_bonds_accepted": 0, "angle_from_the_leaving_atom": 104}, {"atoms": "Si2–N3", "group": "NH₂", "length_ang": 1.721, "bond_order": 0.82, "charge": -1.05, "hydrogen_bonds_accepted": 0, "angle_from_the_leaving_atom": 105}, {"atoms": "Si2–N4", "group": "NH(Si)", "length_ang": 1.73, "bond_order": 0.75, "charge": -1.19, "hydrogen_bonds_accepted": 0, "angle_from_the_leaving_atom": 118}], "highest_filled_eV": -9.228, "lowest_empty_eV": 0.846, "imaginary_modes_counted_as_real_per_cm": ["16i"]}, "etchant_with_its_waters": {"molecules": "HF₂⁻ + 3 H₂O", "highest_filled_eV": -11.33, "imaginary_modes_counted_as_real_per_cm": ["52i"]}}, "mechanism": "associative: the centre takes a new group, and the bond breaks afterwards", "lowest_path_found": [{"point": "the reactants' complex", "molecules": "Si₄H₁₅N₆⁺ + 2 F⁻ + 3 H₂O", "free_energy_at_25_C_kJ_per_mol": {"ωB97M-V": 28.8, "PBE0-D3(BJ)": 19.7, "r²SCAN-D4": 16.8, "LC-ωPBE-D3(BJ)": 25.9, "ωB97M-V in C-PCM": 35.2}, "energy_without_thermal_terms_by_ωB97M-V_kJ_per_mol": -56.0, "centre": "Si2", "centre's_charge": 1.76, "centre's_neighbours": [{"atoms": "Si2–N10", "group": "NH(Si), which leaves", "length_ang": 1.696, "bond_order": 0.83, "charge": -1.21, "hydrogen_bonds_accepted": 0}, {"atoms": "Si2–N1", "group": "NH₂", "length_ang": 1.697, "bond_order": 0.85, "charge": -1.04, "hydrogen_bonds_accepted": 0, "angle_from_the_leaving_atom": 113}, {"atoms": "Si2–N3", "group": "NH₃", "length_ang": 1.832, "bond_order": 0.56, "charge": -0.82, "hydrogen_bonds_accepted": 0, "angle_from_the_leaving_atom": 104}, {"atoms": "Si2–N4", "group": "NH(Si)", "length_ang": 1.704, "bond_order": 0.81, "charge": -1.19, "hydrogen_bonds_accepted": 0, "angle_from_the_leaving_atom": 114}]}, {"point": "saddle 1", "what": "Between the two ends of its descents, Si2–F12 forms.", "unstable_mode_per_cm": "142i", "that_mode_mostly_changes": ["Si2–F12"], "free_energy_at_25_C_kJ_per_mol": {"ωB97M-V": 49.1, "PBE0-D3(BJ)": 49.3, "r²SCAN-D4": 42.1, "LC-ωPBE-D3(BJ)": 47.3, "ωB97M-V in C-PCM": 61.1}, "energy_without_thermal_terms_by_ωB97M-V_kJ_per_mol": -35.5, "centre": "Si2", "centre's_charge": 1.74, "centre's_neighbours": [{"atoms": "Si2–N10", "group": "NH(Si), which leaves", "length_ang": 1.712, "bond_order": 0.79, "charge": -1.18, "hydrogen_bonds_accepted": 0}, {"atoms": "Si2–N1", "group": "NH₂", "length_ang": 1.698, "bond_order": 0.88, "charge": -1.02, "hydrogen_bonds_accepted": 0, "angle_from_the_leaving_atom": 121}, {"atoms": "Si2–N3", "group": "NH₃", "length_ang": 1.841, "bond_order": 0.54, "charge": -0.78, "hydrogen_bonds_accepted": 0, "angle_from_the_leaving_atom": 107}, {"atoms": "Si2–N4", "group": "NH(Si)", "length_ang": 1.748, "bond_order": 0.73, "charge": -1.19, "hydrogen_bonds_accepted": 1, "angle_from_the_leaving_atom": 107}, {"atoms": "Si2–F12", "group": "F", "length_ang": 2.414, "bond_order": 0.14, "charge": -0.77, "hydrogen_bonds_accepted": 1, "angle_from_the_leaving_atom": 79}], "other_imaginary_modes_counted_as_real_per_cm": ["17i"]}, {"point": "intermediate 1", "what": "an adduct", "molecules": "Si₄H₁₅N₆F + F⁻ + 3 H₂O", "free_energy_at_25_C_kJ_per_mol": {"ωB97M-V": -14.6, "PBE0-D3(BJ)": -9.8, "r²SCAN-D4": -23.3, "LC-ωPBE-D3(BJ)": -9.7, "ωB97M-V in C-PCM": -4.3}, "energy_without_thermal_terms_by_ωB97M-V_kJ_per_mol": -114.8, "centre": "Si2", "centre's_charge": 1.74, "centre's_neighbours": [{"atoms": "Si2–N10", "group": "NH(Si), which leaves", "length_ang": 1.756, "bond_order": 0.71, "charge": -1.18, "hydrogen_bonds_accepted": 1}, {"atoms": "Si2–N1", "group": "NH₂", "length_ang": 1.748, "bond_order": 0.76, "charge": -1.01, "hydrogen_bonds_accepted": 1, "angle_from_the_leaving_atom": 117}, {"atoms": "Si2–N3", "group": "NH₃", "length_ang": 1.985, "bond_order": 0.44, "charge": -0.77, "hydrogen_bonds_accepted": 0, "angle_from_the_leaving_atom": 89}, {"atoms": "Si2–N4", "group": "NH(Si)", "length_ang": 1.738, "bond_order": 0.76, "charge": -1.18, "hydrogen_bonds_accepted": 0, "angle_from_the_leaving_atom": 120}, {"atoms": "Si2–F11", "group": "F", "length_ang": 1.757, "bond_order": 0.43, "charge": -0.61, "hydrogen_bonds_accepted": 0, "angle_from_the_leaving_atom": 89}]}, {"point": "saddle 2", "what": "Between the two ends of its descents, H31 moves from N3 to O13 and H36 moves from O13 to N10.", "unstable_mode_per_cm": "891i", "that_mode_mostly_changes": ["O13–H31", "N3–H31"], "free_energy_at_25_C_kJ_per_mol": {"ωB97M-V": 49.7, "PBE0-D3(BJ)": 45.6, "r²SCAN-D4": 30.1, "LC-ωPBE-D3(BJ)": 49.8, "ωB97M-V in C-PCM": 62.0}, "energy_without_thermal_terms_by_ωB97M-V_kJ_per_mol": -38.3, "centre": "Si2", "centre's_charge": 1.75, "centre's_neighbours": [{"atoms": "Si2–N10", "group": "NH₂(Si), which leaves", "length_ang": 1.874, "bond_order": 0.53, "charge": -0.97, "hydrogen_bonds_accepted": 0}, {"atoms": "Si2–N1", "group": "NH₂", "length_ang": 1.733, "bond_order": 0.8, "charge": -1.0, "hydrogen_bonds_accepted": 1, "angle_from_the_leaving_atom": 114}, {"atoms": "Si2–N3", "group": "NH₃", "length_ang": 1.877, "bond_order": 0.55, "charge": -0.87, "hydrogen_bonds_accepted": 0, "angle_from_the_leaving_atom": 88}, {"atoms": "Si2–N4", "group": "NH(Si)", "length_ang": 1.727, "bond_order": 0.79, "charge": -1.17, "hydrogen_bonds_accepted": 0, "angle_from_the_leaving_atom": 117}, {"atoms": "Si2–F11", "group": "F", "length_ang": 1.769, "bond_order": 0.42, "charge": -0.61, "hydrogen_bonds_accepted": 0, "angle_from_the_leaving_atom": 86}], "other_changing_bonds": [{"atoms": "N3–H31", "length_ang": 1.234, "bond_order": 0.5}, {"atoms": "O13–H31", "length_ang": 1.286, "bond_order": 0.37}]}, {"point": "intermediate 2", "what": "an adduct", "molecules": "Si₄H₁₅N₆F + F⁻ + 3 H₂O", "free_energy_at_25_C_kJ_per_mol": {"ωB97M-V": 32.5, "PBE0-D3(BJ)": 30.0, "r²SCAN-D4": 23.1, "LC-ωPBE-D3(BJ)": 32.5, "ωB97M-V in C-PCM": 43.7}, "energy_without_thermal_terms_by_ωB97M-V_kJ_per_mol": -65.5, "centre": "Si2", "centre's_charge": 1.76, "centre's_neighbours": [{"atoms": "Si2–N10", "group": "NH₂(Si), which leaves", "length_ang": 2.089, "bond_order": 0.37, "charge": -0.96, "hydrogen_bonds_accepted": 0}, {"atoms": "Si2–N1", "group": "NH₂", "length_ang": 1.751, "bond_order": 0.74, "charge": -1.0, "hydrogen_bonds_accepted": 1, "angle_from_the_leaving_atom": 88}, {"atoms": "Si2–N3", "group": "NH₂", "length_ang": 1.753, "bond_order": 0.75, "charge": -1.01, "hydrogen_bonds_accepted": 1, "angle_from_the_leaving_atom": 85}, {"atoms": "Si2–N4", "group": "NH(Si)", "length_ang": 1.746, "bond_order": 0.74, "charge": -1.18, "hydrogen_bonds_accepted": 0, "angle_from_the_leaving_atom": 90}, {"atoms": "Si2–F12", "group": "F", "length_ang": 1.727, "bond_order": 0.48, "charge": -0.66, "hydrogen_bonds_accepted": 0, "angle_from_the_leaving_atom": 177}]}, {"point": "saddle 3", "what": "Between the two ends of its descents, Si2–N10 breaks.", "unstable_mode_per_cm": "127i", "that_mode_mostly_changes": ["Si2–N10"], "free_energy_at_25_C_kJ_per_mol": {"ωB97M-V": 35.6, "PBE0-D3(BJ)": 37.9, "r²SCAN-D4": 29.0, "LC-ωPBE-D3(BJ)": 40.3, "ωB97M-V in C-PCM": 48.3}, "energy_without_thermal_terms_by_ωB97M-V_kJ_per_mol": -54.2, "centre": "Si2", "centre's_charge": 1.81, "centre's_neighbours": [{"atoms": "Si2–N10", "group": "NH₂(Si), which leaves", "length_ang": 2.494, "bond_order": 0.19, "charge": -0.99, "hydrogen_bonds_accepted": 0}, {"atoms": "Si2–N1", "group": "NH₂", "length_ang": 1.733, "bond_order": 0.78, "charge": -1.01, "hydrogen_bonds_accepted": 1, "angle_from_the_leaving_atom": 80}, {"atoms": "Si2–N3", "group": "NH₂", "length_ang": 1.736, "bond_order": 0.77, "charge": -1.0, "hydrogen_bonds_accepted": 1, "angle_from_the_leaving_atom": 81}, {"atoms": "Si2–N4", "group": "NH(Si)", "length_ang": 1.728, "bond_order": 0.75, "charge": -1.19, "hydrogen_bonds_accepted": 0, "angle_from_the_leaving_atom": 89}, {"atoms": "Si2–F11", "group": "F", "length_ang": 1.673, "bond_order": 0.54, "charge": -0.63, "hydrogen_bonds_accepted": 0, "angle_from_the_leaving_atom": 172}]}, {"point": "the products' complex", "molecules": "Si₄H₁₇N₆OF + F⁻ + 2 H₂O", "free_energy_at_25_C_kJ_per_mol": {"ωB97M-V": -46.9, "PBE0-D3(BJ)": -37.4, "r²SCAN-D4": -56.7, "LC-ωPBE-D3(BJ)": -35.7, "ωB97M-V in C-PCM": -39.5}, "energy_without_thermal_terms_by_ωB97M-V_kJ_per_mol": -137.7, "centre": "Si2", "centre's_charge": 1.8, "centre's_neighbours": [{"atoms": "Si2–N10", "group": "NH₂(Si), which leaves", "length_ang": 6.773, "bond_order": 0, "charge": -1.02, "hydrogen_bonds_accepted": 1}, {"atoms": "Si2–N1", "group": "NH₂", "length_ang": 1.73, "bond_order": 0.79, "charge": -1.06, "hydrogen_bonds_accepted": 0}, {"atoms": "Si2–N3", "group": "NH₃", "length_ang": 2.022, "bond_order": 0.39, "charge": -0.77, "hydrogen_bonds_accepted": 0}, {"atoms": "Si2–N4", "group": "NH(Si)", "length_ang": 1.745, "bond_order": 0.72, "charge": -1.2, "hydrogen_bonds_accepted": 0}, {"atoms": "Si2–F11", "group": "F", "length_ang": 1.719, "bond_order": 0.47, "charge": -0.64, "hydrogen_bonds_accepted": 0}, {"atoms": "Si2–O13", "group": "OH", "length_ang": 1.669, "bond_order": 0.72, "charge": -0.97, "hydrogen_bonds_accepted": 0}]}], "another_path": {"mechanism": "associative: the centre takes a new group, and the bond breaks afterwards", "points": ["the reactants' complex", "saddle 1", "intermediate 1", {"point": "saddle 4", "what": "Between the two ends of its descents, H36 moves from O13 to N10.", "unstable_mode_per_cm": "148i", "that_mode_mostly_changes": ["O13–H36", "N10–H36"], "free_energy_at_25_C_kJ_per_mol": {"ωB97M-V": 40.5, "PBE0-D3(BJ)": 39.0, "r²SCAN-D4": 23.4, "LC-ωPBE-D3(BJ)": 42.0, "ωB97M-V in C-PCM": 47.9}, "energy_without_thermal_terms_by_ωB97M-V_kJ_per_mol": -47.5, "note": "By ωB97M-V, with the thermal terms, it lies under a neighbouring minimum, and so is no barrier from that side.", "centre": "Si2", "centre's_charge": 1.76, "centre's_neighbours": [{"atoms": "Si2–N10", "group": "NH₂(Si), which leaves", "length_ang": 1.828, "bond_order": 0.57, "charge": -1.04, "hydrogen_bonds_accepted": 0}, {"atoms": "Si2–N1", "group": "NH₂", "length_ang": 1.71, "bond_order": 0.84, "charge": -1.04, "hydrogen_bonds_accepted": 0, "angle_from_the_leaving_atom": 117}, {"atoms": "Si2–N3", "group": "NH₃", "length_ang": 1.966, "bond_order": 0.46, "charge": -0.78, "hydrogen_bonds_accepted": 0, "angle_from_the_leaving_atom": 87}, {"atoms": "Si2–N4", "group": "NH(Si)", "length_ang": 1.731, "bond_order": 0.77, "charge": -1.18, "hydrogen_bonds_accepted": 0, "angle_from_the_leaving_atom": 116}, {"atoms": "Si2–F11", "group": "F", "length_ang": 1.743, "bond_order": 0.44, "charge": -0.61, "hydrogen_bonds_accepted": 0, "angle_from_the_leaving_atom": 90}], "other_changing_bonds": [{"atoms": "N10–H36", "length_ang": 1.145, "bond_order": 0.59}, {"atoms": "O13–H36", "length_ang": 1.438, "bond_order": 0.26}]}, {"point": "intermediate 3", "what": "an adduct", "molecules": "Si₄H₁₆N₆F⁺ + F⁻ + OH⁻ + 2 H₂O", "free_energy_at_25_C_kJ_per_mol": {"ωB97M-V": 42.8, "PBE0-D3(BJ)": 42.2, "r²SCAN-D4": 27.3, "LC-ωPBE-D3(BJ)": 44.9, "ωB97M-V in C-PCM": 50.7}, "energy_without_thermal_terms_by_ωB97M-V_kJ_per_mol": -47.8, "centre": "Si2", "centre's_charge": 1.76, "centre's_neighbours": [{"atoms": "Si2–N10", "group": "NH₂(Si), which leaves", "length_ang": 1.839, "bond_order": 0.56, "charge": -1.02, "hydrogen_bonds_accepted": 0}, {"atoms": "Si2–N1", "group": "NH₂", "length_ang": 1.709, "bond_order": 0.85, "charge": -1.03, "hydrogen_bonds_accepted": 0, "angle_from_the_leaving_atom": 116}, {"atoms": "Si2–N3", "group": "NH₃", "length_ang": 1.959, "bond_order": 0.46, "charge": -0.78, "hydrogen_bonds_accepted": 0, "angle_from_the_leaving_atom": 87}, {"atoms": "Si2–N4", "group": "NH(Si)", "length_ang": 1.73, "bond_order": 0.77, "charge": -1.18, "hydrogen_bonds_accepted": 0, "angle_from_the_leaving_atom": 116}, {"atoms": "Si2–F11", "group": "F", "length_ang": 1.741, "bond_order": 0.44, "charge": -0.61, "hydrogen_bonds_accepted": 0, "angle_from_the_leaving_atom": 90}]}, {"point": "saddle 5", "what": "Between the two ends of its descents, H31 moves from N3 to O13.", "unstable_mode_per_cm": "842i", "that_mode_mostly_changes": ["O13–H31", "N3–H31"], "free_energy_at_25_C_kJ_per_mol": {"ωB97M-V": 51.2, "PBE0-D3(BJ)": 46.7, "r²SCAN-D4": 31.4, "LC-ωPBE-D3(BJ)": 50.5, "ωB97M-V in C-PCM": 66.9}, "energy_without_thermal_terms_by_ωB97M-V_kJ_per_mol": -40.6, "centre": "Si2", "centre's_charge": 1.75, "centre's_neighbours": [{"atoms": "Si2–N10", "group": "NH₂(Si), which leaves", "length_ang": 1.874, "bond_order": 0.53, "charge": -0.97, "hydrogen_bonds_accepted": 0}, {"atoms": "Si2–N1", "group": "NH₂", "length_ang": 1.732, "bond_order": 0.8, "charge": -1.0, "hydrogen_bonds_accepted": 1, "angle_from_the_leaving_atom": 114}, {"atoms": "Si2–N3", "group": "NH₃", "length_ang": 1.877, "bond_order": 0.55, "charge": -0.86, "hydrogen_bonds_accepted": 0, "angle_from_the_leaving_atom": 88}, {"atoms": "Si2–N4", "group": "NH(Si)", "length_ang": 1.726, "bond_order": 0.79, "charge": -1.17, "hydrogen_bonds_accepted": 0, "angle_from_the_leaving_atom": 116}, {"atoms": "Si2–F11", "group": "F", "length_ang": 1.77, "bond_order": 0.42, "charge": -0.61, "hydrogen_bonds_accepted": 0, "angle_from_the_leaving_atom": 86}], "other_changing_bonds": [{"atoms": "N3–H31", "length_ang": 1.227, "bond_order": 0.51}, {"atoms": "O13–H31", "length_ang": 1.295, "bond_order": 0.36}]}, "intermediate 2", "saddle 3", "the products' complex"]}, "net_reaction": {"about": "That bond's reaction with the neutral reagent, between separate molecules in the continuum with no explicit water, each at 1 mol/L but for water, which is pure. Against eight measured equilibria, ωB97M-V's net reactions are 28 kJ/mol (109%) too favourable for the four in which HF replaces a borate's OH, and 6 (47%) off on average for the rest. Against the NBS tables (Wagman et al., J. Phys. Chem. Ref. Data 11, Suppl. 2, 1982), ωB97M-V in SMD hydrates a lone HF 14 kJ/mol (43%) too weakly, and a water 4 kJ/mol (16%) too strongly, which by itself makes the side with HF too high.", "smiles": "F + N[Si]1(N)N[SiH2]N[SiH2]N[SiH2]N1 >> N[SiH2]N[SiH2]N[SiH2]N[Si](N)(N)F", "free_energy_at_25_C_kJ_per_mol": {"ωB97M-V": -56.2, "PBE0-D3(BJ)": -57.0, "r²SCAN-D4": -62.8, "LC-ωPBE-D3(BJ)": -52.8, "CCSD(T)": -51.5, "ωB97M-V in C-PCM": -56.1}, "energy_without_thermal_terms_by_ωB97M-V_kJ_per_mol": -95.2}, "other_saddles_or_held_points": {"about": "These are the structures' own B3LYP-D4 energies, with no thermal terms, above the reactants' complex. None is on the paths above.", "list": [{"between": ["an adduct", "an adduct"], "is_a_saddle": true, "energy_kJ_per_mol": 60.2, "changing_bonds_ang": ["N–H 1.19", "O–H 1.34"]}]}, "starts_in_the_search": 10156, "series": ["Si(NH₂)₂ in a ring of NH and SiH₂, in which what changes is the ring's size", "Si(NH₂)₂–NH in the ring Si(NH₂)₂NH(SiH₂NH)₃ with each etchant"], "structures_ang": {"the separate cluster": ["N -0.972 -1.980 0.207", "Si -0.167 -1.132 -1.052", "N -0.027 -1.756 -2.649", "N -1.067 0.334 -1.237", "Si -1.996 1.265 -0.127", "N -0.983 2.306 0.817", "Si 0.700 2.142 1.166", "N 1.131 0.615 1.847", "Si 2.006 -0.684 1.114", "N 1.463 -1.007 -0.489", "H -1.987 -2.053 0.215", "H -0.551 -2.823 0.591", "H -0.854 -1.800 -3.241", "H 0.571 -2.563 -2.821", "H -0.847 0.830 -2.103", "H -2.775 0.340 0.734", "H -2.960 2.115 -0.875", "H -1.451 3.082 1.290", "H 1.017 3.260 2.091", "H 1.539 2.259 -0.052", "H 0.733 0.406 2.765", "H 3.460 -0.399 0.984", "H 1.839 -1.835 2.038", "H 2.175 -0.924 -1.214"], "the reactants' complex": ["N 2.539 -0.234 0.448", "Si 0.872 -0.460 0.224", "N 0.325 -1.977 1.094", "N 0.560 -0.746 -1.427", "Si 1.537 -0.402 -2.809", "N 1.718 1.301 -3.042", "Si 0.546 2.526 -2.701", "N 0.279 2.872 -1.028", "Si -0.807 2.080 0.058", "N -0.074 0.770 0.910", "F -0.884 0.519 3.582", "F -2.263 -2.277 0.706", "O -2.404 -1.369 -1.706", "O -3.080 -0.503 2.516", "O 0.620 -1.494 3.894", "H 2.883 0.326 1.224", "H 3.227 -0.923 0.149", "H 0.837 -2.809 0.783", "H 0.466 -1.900 2.127", "H -0.393 -1.073 -1.640", "H 0.831 -1.053 -3.943", "H 2.901 -0.974 -2.703", "H 2.638 1.624 -3.345", "H -0.767 2.085 -3.226", "H 1.018 3.757 -3.379", "H 1.040 3.384 -0.572", "H -1.306 3.018 1.093", "H -1.942 1.636 -0.791", "H -0.322 0.701 1.916", "H -0.714 -2.157 0.938", "H -2.627 -0.429 -1.629", "H -2.391 -1.706 -0.763", "H -2.768 -1.154 1.840", "H -2.256 -0.126 2.917", "H 0.156 -2.139 4.448", "H 0.004 -0.694 3.838"], "saddle 1": ["N -1.837 0.133 -1.888", "Si -0.426 -0.271 -1.035", "N -0.601 -0.552 0.776", "N 0.439 1.247 -1.008", "Si 1.751 1.822 -0.033", "N 2.335 0.540 0.971", "Si 3.279 -0.819 0.442", "N 3.374 -0.789 -1.276", "Si 2.170 -1.259 -2.427", "N 0.655 -1.455 -1.636", "F -2.813 0.724 1.654", "F -1.733 -2.285 -0.780", "O -2.240 0.791 4.198", "O -1.908 2.854 0.371", "O -3.882 -1.513 0.526", "H -2.167 1.095 -1.895", "H -2.592 -0.541 -1.963", "H -0.803 -1.546 0.927", "H 0.261 -0.305 1.280", "H 0.326 1.775 -1.877", "H 1.327 2.897 0.900", "H 2.777 2.389 -0.945", "H 2.341 0.740 1.974", "H 4.654 -0.747 0.997", "H 2.647 -2.076 0.911", "H 4.212 -0.346 -1.660", "H 2.476 -2.566 -3.063", "H 2.149 -0.225 -3.494", "H 0.257 -2.394 -1.639", "H -1.406 -0.012 1.185", "H -2.476 0.750 3.232", "H -2.438 -0.093 4.539", "H -2.296 2.090 0.868", "H -1.148 2.463 -0.097", "H -3.091 -1.836 0.014", "H -3.571 -0.681 0.949"], "intermediate 1": ["N 2.597 0.754 0.650", "Si 1.073 0.447 -0.148", "N 0.537 2.329 0.185", "N 0.840 0.645 -1.859", "Si 0.832 -0.650 -2.999", "N -0.337 -1.900 -2.729", "Si -0.378 -3.158 -1.544", "N -1.029 -2.761 0.010", "Si -0.475 -1.754 1.303", "N -0.260 -0.093 0.859", "F 1.504 -1.233 -0.435", "F -0.484 2.221 2.747", "O -2.581 0.684 -0.582", "O -2.825 2.553 1.596", "O 1.803 1.077 3.423", "H 3.317 0.043 0.530", "H 3.024 1.675 0.561", "H 0.283 2.468 1.185", "H 1.254 3.015 -0.065", "H 0.518 1.543 -2.215", "H 2.162 -1.296 -3.098", "H 0.502 -0.032 -4.312", "H -1.245 -1.711 -3.158", "H -1.284 -4.213 -2.069", "H 0.993 -3.698 -1.411", "H -2.008 -3.034 0.110", "H -1.551 -1.779 2.331", "H 0.744 -2.336 1.919", "H -0.548 0.571 1.586", "H -1.950 2.428 2.050", "H -0.300 2.578 -0.350", "H 2.142 0.890 2.514", "H -3.235 -0.028 -0.520", "H -2.801 1.931 0.840", "H 0.930 1.512 3.249", "H -1.765 0.315 -0.152"], "saddle 2": ["N 2.382 0.883 0.553", "Si 0.910 0.539 -0.295", "N 0.222 2.275 -0.102", "N 0.625 0.514 -1.998", "Si 0.891 -0.832 -3.048", "N -0.106 -2.221 -2.771", "Si -0.096 -3.352 -1.469", "N -0.911 -2.867 -0.010", "Si -0.520 -1.817 1.280", "N -0.483 -0.071 0.800", "F 1.400 -1.157 -0.406", "F -0.683 1.236 3.097", "O -2.257 2.123 -0.489", "O -2.828 2.466 2.136", "O 1.871 0.744 3.418", "H 3.158 0.233 0.449", "H 2.722 1.842 0.575", "H 0.337 2.651 0.843", "H 0.676 2.946 -0.728", "H 0.218 1.341 -2.429", "H 2.305 -1.270 -3.002", "H 0.575 -0.350 -4.418", "H -0.967 -2.230 -3.321", "H -0.851 -4.544 -1.928", "H 1.302 -3.721 -1.165", "H -1.863 -3.234 0.057", "H -1.635 -1.899 2.252", "H 0.758 -2.082 1.961", "H -0.529 0.497 1.703", "H -2.038 2.028 2.542", "H -0.989 2.271 -0.336", "H 2.110 0.745 2.462", "H -2.568 2.817 -1.088", "H -2.672 2.374 1.156", "H 0.900 0.944 3.393", "H -1.366 0.175 0.326"], "intermediate 2": ["N 1.539 1.756 -0.458", "Si 1.248 0.078 -0.862", "N 0.392 -0.323 -2.339", "N 1.638 -1.205 0.256", "Si 0.823 -2.207 1.381", "N 0.450 -1.321 2.820", "Si 1.120 0.175 3.352", "N 0.254 1.426 2.522", "Si -1.086 1.155 1.486", "N -0.651 0.266 -0.010", "F -2.091 1.325 -2.105", "F 2.779 -0.081 -1.646", "O -1.053 -2.680 -2.144", "O -3.353 -0.979 -2.175", "O -0.346 3.307 -1.957", "H 1.334 2.033 0.501", "H 2.483 2.072 -0.677", "H 0.984 -0.351 -3.167", "H -0.448 0.224 -2.548", "H 2.602 -1.507 0.112", "H -0.472 -2.725 0.854", "H 1.708 -3.371 1.644", "H -0.256 -1.732 3.434", "H 2.567 0.268 3.046", "H 0.941 0.280 4.822", "H 0.519 2.400 2.685", "H -1.591 2.473 1.052", "H -2.158 0.361 2.123", "H 0.353 2.824 -1.448", "H -0.951 -3.010 -1.238", "H -0.453 -1.876 -2.192", "H -2.907 -0.092 -2.159", "H -2.610 -1.618 -2.158", "H -1.211 0.714 -0.774", "H -1.054 2.621 -2.062", "H -1.044 -0.681 0.028"], "saddle 3": ["N 1.297 1.193 -1.883", "Si 1.416 1.228 -0.154", "N 1.992 -0.160 0.715", "N 0.413 2.340 0.708", "Si -1.266 2.671 0.823", "N -1.954 1.733 2.104", "Si -1.139 0.716 3.232", "N -0.751 -0.763 2.418", "Si -1.330 -1.200 0.855", "N -0.558 -0.270 -0.435", "F 2.845 2.096 -0.109", "F 0.283 -2.520 -2.281", "O -2.280 -2.519 -2.595", "O 2.086 -2.795 -0.369", "O 2.150 -1.057 -3.426", "H 1.775 1.979 -2.325", "H 0.373 1.106 -2.301", "H 1.360 -0.473 1.453", "H 2.913 -0.012 1.130", "H 0.987 3.015 1.219", "H -1.432 4.124 1.089", "H -1.966 2.356 -0.448", "H -2.969 1.783 2.213", "H 0.103 1.338 3.753", "H -2.058 0.487 4.377", "H -0.234 -1.479 2.932", "H -1.002 -2.628 0.662", "H -2.789 -0.979 0.736", "H -0.129 -0.921 -1.109", "H 1.457 -1.673 -3.077", "H -2.553 -1.600 -2.464", "H -1.288 -2.508 -2.474", "H 2.105 -1.863 -0.037", "H 1.399 -2.766 -1.081", "H 1.989 -0.250 -2.879", "H -1.247 0.266 -0.970"], "the products' complex": ["N -2.348 -0.413 3.176", "Si -2.057 0.075 1.542", "N -3.687 1.264 1.682", "N -2.782 -0.719 0.168", "Si -2.120 -2.030 -0.729", "N -0.697 -1.705 -1.659", "Si 0.962 -1.965 -1.269", "N 1.882 -0.521 -1.058", "Si 3.285 0.008 -1.891", "N 2.955 1.456 -2.799", "F -0.668 -0.932 1.434", "F 1.365 1.512 0.994", "O -1.217 1.490 1.266", "O 1.772 3.287 -0.901", "O 2.826 -0.221 2.264", "H 2.272 1.378 -3.555", "H -3.216 -0.242 3.673", "H -3.821 1.812 0.828", "H -4.560 0.755 1.850", "H -3.687 -0.394 -0.167", "H -1.788 -3.186 0.137", "H -3.196 -2.430 -1.678", "H -0.859 -1.171 -2.516", "H 1.653 -2.691 -2.366", "H 0.961 -2.824 -0.061", "H 1.550 0.136 -0.334", "H 3.741 -1.132 -2.729", "H 4.387 0.396 -0.973", "H 3.770 1.966 -3.148", "H 1.608 2.656 -0.154", "H -3.584 1.940 2.443", "H 2.266 0.456 1.792", "H -1.851 -1.211 3.560", "H 2.171 2.712 -1.597", "H 2.941 -0.925 1.609", "H -0.230 1.415 1.166"], "saddle 4": ["N 2.541 0.827 0.514", "Si 1.101 0.348 -0.275", "N 0.447 2.202 -0.266", "N 0.824 0.239 -1.980", "Si 1.202 -1.123 -2.972", "N 0.209 -2.526 -2.750", "Si -0.097 -3.493 -1.352", "N -1.059 -2.758 -0.108", "Si -0.663 -1.768 1.232", "N -0.320 -0.073 0.794", "F 1.604 -1.321 -0.274", "F -0.337 1.220 3.201", "O -2.311 1.222 -0.198", "O -2.799 1.856 2.369", "O 0.797 3.364 2.420", "H 3.289 0.171 0.713", "H 2.784 1.784 0.749", "H 0.554 2.674 0.650", "H 0.920 2.788 -0.959", "H 0.413 1.033 -2.468", "H 2.622 -1.511 -2.801", "H 0.989 -0.693 -4.379", "H -0.497 -2.640 -3.480", "H -0.873 -4.663 -1.832", "H 1.178 -3.934 -0.749", "H -2.066 -2.839 -0.270", "H -1.860 -1.695 2.102", "H 0.483 -2.291 2.001", "H -0.245 0.451 1.705", "H -1.913 1.630 2.743", "H -0.561 2.199 -0.489", "H 0.346 2.541 2.785", "H -2.921 0.657 -0.692", "H -2.709 1.623 1.402", "H 0.178 4.088 2.588", "H -1.248 0.409 0.328"], "intermediate 3": ["N 2.528 0.842 0.511", "Si 1.095 0.350 -0.281", "N 0.415 2.188 -0.277", "N 0.812 0.224 -1.983", "Si 1.214 -1.135 -2.971", "N 0.238 -2.550 -2.751", "Si -0.082 -3.507 -1.351", "N -1.063 -2.764 -0.126", "Si -0.681 -1.785 1.223", "N -0.327 -0.080 0.802", "F 1.604 -1.314 -0.261", "F -0.288 1.181 3.197", "O -2.313 1.354 -0.180", "O -2.772 1.838 2.412", "O 0.788 3.360 2.411", "H 3.284 0.194 0.705", "H 2.766 1.803 0.732", "H 0.538 2.670 0.631", "H 0.861 2.775 -0.987", "H 0.394 1.011 -2.474", "H 2.639 -1.502 -2.787", "H 1.005 -0.711 -4.380", "H -0.444 -2.690 -3.500", "H -0.846 -4.685 -1.832", "H 1.184 -3.936 -0.721", "H -2.067 -2.831 -0.309", "H -1.884 -1.708 2.082", "H 0.465 -2.301 1.996", "H -0.229 0.430 1.724", "H -1.882 1.603 2.769", "H -0.604 2.160 -0.471", "H 0.362 2.525 2.777", "H -2.955 0.869 -0.717", "H -2.685 1.657 1.430", "H 0.151 4.067 2.588", "H -1.219 0.400 0.370"], "saddle 5": ["N 2.397 0.886 0.583", "Si 0.921 0.562 -0.264", "N 0.231 2.287 -0.001", "N 0.603 0.584 -1.960", "Si 0.797 -0.753 -3.039", "N -0.194 -2.136 -2.717", "Si -0.084 -3.314 -1.462", "N -0.813 -2.899 0.064", "Si -0.399 -1.836 1.335", "N -0.453 -0.096 0.828", "F 1.422 -1.127 -0.434", "F -0.706 1.449 2.964", "O -2.186 2.471 -0.696", "O -2.986 2.298 1.883", "O 1.797 0.809 3.447", "H 3.173 0.237 0.469", "H 2.737 1.844 0.633", "H 0.247 2.567 0.985", "H 0.765 2.997 -0.509", "H 0.189 1.424 -2.359", "H 2.207 -1.207 -3.077", "H 0.409 -0.252 -4.383", "H -1.093 -2.127 -3.204", "H -0.848 -4.504 -1.911", "H 1.338 -3.666 -1.268", "H -1.734 -3.324 0.193", "H -1.464 -1.950 2.357", "H 0.916 -2.046 1.960", "H -0.543 0.513 1.700", "H -2.156 1.999 2.329", "H -0.938 2.375 -0.365", "H 2.079 0.772 2.504", "H -2.400 1.676 -1.206", "H -2.736 2.343 0.917", "H 0.843 1.070 3.371", "H -1.340 0.074 0.334"]}, "run_times": ["search by a learned potential (OrbMol-v2) plus a model of solvation (36 atoms): 1,065 s on 32 vCPUs (AMD EPYC).", "convergence of saddles, with the descents to their ends, by B3LYP-D4 in C-PCM water, in PySCF, 6 runs (36 atoms): 1,062 to 2,516 s each on 16 vCPUs (AMD EPYC, Intel Xeon).", "relaxation of the lowest candidates by B3LYP-D4 in C-PCM water, in PySCF, 5 runs (36 atoms): 561 to 1,034 s each on 16 vCPUs (AMD EPYC, Intel Xeon).", "vibrations by B3LYP-D4 in C-PCM water, in PySCF, 10 runs (36 atoms): 1,135 to 2,014 s each on 32 vCPUs (AMD EPYC).", "def2-TZVPD single points in PySCF, in four functionals in SMD water, and in ωB97M-V also in C-PCM and a vacuum, 12 runs (36 atoms): 986 to 1,651 s each on 8 vCPUs (AMD EPYC, Intel Xeon).", "search by a learned potential (OrbMol-v2) plus a model of solvation, 3 runs (12 to 26 atoms): 130 to 333 s each on 16 vCPUs (AMD EPYC).", "relaxation of the lowest candidates by B3LYP-D4 in C-PCM water, in PySCF, 2 runs (24 to 26 atoms): 290 to 448 s each on 8 vCPUs (AMD EPYC).", "vibrations by B3LYP-D4 in C-PCM water, in PySCF, 2 runs (24 to 26 atoms): 806 to 965 s each on 16 vCPUs (AMD EPYC).", "relaxation of the lowest candidates by B3LYP-D4 in C-PCM water, in PySCF, 2 runs (2 to 12 atoms): 12 to 105 s each on 4 vCPUs (AMD EPYC).", "vibrations by B3LYP-D4 in C-PCM water, in PySCF, 2 runs (2 to 12 atoms): 7 to 189 s each on 4 vCPUs (AMD EPYC).", "search by a learned potential (OrbMol-v2) plus a model of solvation (2 atoms): 11 s on 4 vCPUs (AMD EPYC).", "def2-TZVPD single points in PySCF, in four functionals in SMD water, and in ωB97M-V also in C-PCM and a vacuum, 4 runs (2 to 26 atoms): 11 to 781 s each on 4 vCPUs (AMD EPYC, Intel Xeon)."]}